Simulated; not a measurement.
{"formula": "TlFeNpO6", "space_group": "P-31c", "property": "effective masses", "method": {"name": "r²SCAN without spin–orbit coupling or phonons, as the bare bands' conductivity masses, averaged over each edge's carriers at 300 K", "program": "The DFT code and BoltzTraP2 26.3.1"}, "notes": ["A carrier's mass is the harmonic mean over directions.", "The distance to the next band is the least at one k-point, among the states within 0.1 eV of the edge.", "The masses are averaged over magnetic domains.", "The moments are held in their order, which a real crystal may have lost at 300 K. Another order, even of nearly the same energy, can halve or double a heavy mass.", "In reality an actinide's 5f bands are much changed by spin–orbit coupling and by correlation, which are left out, so the figures for any edge that is made of them are only a rough guide.", "The remaining notes are on the crystal's structure and ground state.", "A partly filled 5f shell has several states in r²SCAN, and a calculation can end in one that is up to 0.1 eV per atom above the lowest, with another gap and another ranking of the magnetic orders.", "The ground state's moments on neptunium are the spins alone, without the orbital moments that spin–orbit coupling brings. The real moments on neptunium, and their order, may be quite different, or they may vanish.", "r²SCAN puts the filled 5f levels of neptunium too high and the empty ones too low, so the real gap may be much wider than r²SCAN's, as it was by 1.5 to 2 eV in our tests of three dioxides.", "With spin–orbit coupling a gap in r²SCAN is usually too narrow, so it needn't be nearer the real one than the gap without.", "r²SCAN can choose the wrong magnetic order, or give one to a crystal that really has none."], "caution": "Some of these results are doubtful; see the notes after them.", "structure": {"cell": {"a": 5.346, "c": 9.481}, "sites": [["Tl", "2b", 0, 0, 0], ["Fe", "2c", "1/3", "2/3", 0.25], ["Np", "2d", "2/3", "1/3", 0.25], ["O", "12i", 0.0063, 0.3565, 0.1362]], "relaxed_in": "r²SCAN", "starting_structure": "a calculated one from the Alexandria database"}, "values": {"electron_mass_mₑ": 1.4, "electron_masses_by_direction_mₑ": {"in the ab plane": 1.5, "along c": 1.4}, "electron_density_of_states_mass_mₑ": 1.4, "effective_density_of_conduction_states_at_300_K_per_cm3": 4.2e+19, "distance_to_the_next_conduction_band_of_its_spin_eV": 0.35, "hole_mass_mₑ": 22, "hole_masses_by_direction_mₑ": {"in the ab plane": 22, "along c": 22}, "hole_density_of_states_mass_mₑ": 18, "effective_density_of_valence_states_at_300_K_per_cm3": 2e+21, "distance_to_the_next_valence_band_of_its_spin_eV": 0.0}, "ground_state": {"method": "r²SCAN", "program": "dft", "energy_above_hull_meV_per_atom": 54, "magnetic_order": "antiferromagnetic"}, "notes_on_the_results": {"notes": ["HSE06 puts a band edge in another valley, so the masses may differ from these.", "The gap of these bands, 1.09 eV, is well under HSE06's, 2.53, so their edges may be other states than the real ones, or have other shapes.", "The magnetic cell is twice as large as the crystal's primitive cell. That folds the bands, so the next band can be the same one, brought from another wavevector.", "The remaining notes are on the crystal's structure and ground state.", "In its magnetic order, a distortion strains the crystal by up to 0.8% and shifts atoms by up to 0.05 Å, which is averaged out in the structure that is given.", "The ground state's band edges weren't searched for again with spin–orbit coupling, so its gap with that may be too wide."], "on_the_method": {"known_error": "We have no test on magnets or on bands as narrow as its holes', whose masses depend strongly on the functional, and whose real carriers often hop as small polarons."}}, "run_times": {"this_property": ["r²SCAN single point with band energies, 9 runs (36 atoms, 96 k-points, spin-polarised): from 69 s (bands at 1 k-point) to 18 min (bands at 260 k-points) on 16 vCPUs (Intel Xeon), summing to 43 min.", "BoltzTraP2, band interpolation and Boltzmann transport (36 atoms, 18 bands, 437 irreducible k-points): 20 s on 4 vCPUs (AMD EPYC).", "Together these used 12 vCPU-hours."]}}